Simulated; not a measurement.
{"material": "amorphous Ta₂O₅ on SiGe₃", "family": "amorphous insulators on silicon, germanium and other cubic channels", "design": {"channel": "SiGe3", "host": "Ta", "guest": null, "share": 0.2, "nitrogen": 0}, "what": "one periodic stack of amorphous Ta₂O₅ and SiGe₃(001), with two interfaces", "formula": "Ta34Ge64O101Si24", "method": "A stack is periodic, with two abrupt interfaces on SiGe₃(001), and has no native oxide, interlayer, hydrogen or fixed charge. The insulator has just enough extra anions to take the electrons of the faces' cut bonds. The channel is an unstrained, ordered cell of eight atoms, and not a random alloy. The insulator was melted and quenched between the faces by the learned potential PET-MAD, with every mass set to 25 u, under restraints that keep the channel whole, its back bonds free of anions, the anions apart and the film unpolarised. Then r²SCAN relaxed it for up to about eight steps at one k-point, with the channel's inner planes held, and lined up the two sides by the potentials at their atoms. The insulator's edges are medians over 6 cells of the glass alone, which PET-MAD quenched and r²SCAN relaxed. They are from PBE0 with 1/ε∞ of exact exchange, in one snapshot of PET-MAD's zero-point and 300 K vibrations. The channel's edges are HSE06's at r²SCAN's lattice, with the valence edge raised as spin–orbit coupling raises r²SCAN's. The code is our DFT code, but for the channel's lattice and spin–orbit shift and the glass's ε∞, which are VASP's.", "check_against_measurements": {"summary": "This method failed its check, against internal photoemission from one group on 12 channels and photoemission from seven groups on silicon. Between channels, a change in the insulator's conduction edge over the channel's valence edge was 0.68 eV off (root mean square), where 0.5 was allowed and predicting no change gives 0.70. A change of insulator was 0.69 eV off for electrons, against 0.64, and 0.87 for holes, against 0.92. Without silica, both were about twice as far off as predicting no change. Against internal photoemission, the conduction edges of insulators other than silica lay 0.5 eV too low on silicon, on average, and 0.5 eV too high on germanium. Barriers for holes were 0.7 eV too high on average, and Al₂O₃'s and HfO₂'s on silicon 0.9 to 2.3 eV too high. Nine of the alloy channels weren't compared, SiGe among them. The channel's gap, which the barrier for electrons subtracts, is unchecked, as are the density, the permittivity and the bonds.", "properties": {}}, "caveats": ["The potential feels no long-range field, and it sets where the ions near the interface end up, and so the interface's dipole. Melting eight pairs again in r²SCAN moved their mean barriers by up to 0.7 eV, and the standard errors leave that out.", "A stack has a gap if r²SCAN gives it over 0.3 eV at its one k-point. The others are averaged in, and the mean is unsound if they are the majority.", "By our own rule, a cell is partly crystallised if its cations' strongest Bragg peak is over half a perfect crystal's. Glassy ones have 0.15 to 0.4 of it, and some lie between.", "The hybrid's gaps of these glasses can miss those of real films by about 2 eV either way. Silica's is 9.9 eV against a measured 8.9 (Afanas'ev and Stesmans, 2000)."], "this_stack": {"electron_barrier_ev": 0.897, "hole_barrier_ev": 3.964, "r2scan_gap_at_one_k_point_ev": 1.037}, "mean_of_all_stacks": {"electron_barrier_ev": 1.338, "hole_barrier_ev": 3.524, "percent_with_a_gap": 100.0}, "partly_crystallised": false, "strongest_bragg_peak_of_the_cations": 0.388, "mean_atom_of_the_channel_faces": {"bonds_to_insulator_anions": 2.125, "bonds_to_insulator_cations": 0.0, "bonds_along_the_face": 0.0, "share_with_under_four_bonds": 0.0}, "largest_force_left_ev_angstrom": 0.11, "quench_ps": 13.8, "structure_from_learned_potential": {"lattice_angstrom": [[11.229, 0.0, 0.0], [0.0, 11.229, 0.0], [0.0, 0.0, 33.601]], "sites_fractional": [["Ge", 0.0199, 0.0384, 0.415], ["Ge", 0.2312, 0.2367, 0.4042], ["Ge", 0.9981, 0.4776, 0.4077], ["Ge", 0.2716, 0.7854, 0.4228], ["Ge", 0.4987, 0.9803, 0.4188], ["Ge", 0.7887, 0.2727, 0.412], ["Ge", 0.5447, 0.5246, 0.4218], ["Ge", 0.7385, 0.7578, 0.418], ["Ge", 0.3891, 0.1208, 0.3753], ["Ge", 0.3784, 0.6256, 0.3825], ["Ge", 0.8798, 0.1272, 0.3691], ["Ge", 0.8802, 0.637, 0.3776], ["Si", 0.1254, 0.3737, 0.3637], ["Si", 0.1313, 0.8852, 0.3781], ["Si", 0.637, 0.3827, 0.3765], ["Si", 0.6233, 0.8743, 0.3724], ["Si", 0.2543, 0.0013, 0.3351], ["Si", 0.2572, 0.507, 0.3346], ["Si", 0.748, 0.9989, 0.3338], ["Si", 0.7552, 0.5076, 0.3355], ["Ge", 0.9997, 0.2494, 0.3282], ["Ge", 0.008, 0.7586, 0.3361], ["Ge", 0.5079, 0.2576, 0.3358], ["Ge", 0.4966, 0.7468, 0.3349], ["Ge", 0.1264, 0.1236, 0.2924], ["Ge", 0.3736, 0.3764, 0.2924], ["Ge", 0.1264, 0.6236, 0.2924], ["Ge", 0.3736, 0.8764, 0.2924], ["Ge", 0.6264, 0.1236, 0.2924], ["Ge", 0.8736, 0.3764, 0.2924], ["Ge", 0.6264, 0.6236, 0.2924], ["Ge", 0.8736, 0.8764, 0.2924], ["Ge", 0.0014, 0.9986, 0.2497], ["Ge", 0.2486, 0.2514, 0.2497], ["Ge", 0.0014, 0.4986, 0.2497], ["Ge", 0.2486, 0.7514, 0.2497], ["Ge", 0.5014, 0.9986, 0.2497], ["Ge", 0.7486, 0.2514, 0.2497], ["Ge", 0.5014, 0.4986, 0.2497], ["Ge", 0.7486, 0.7514, 0.2497], ["Ge", 0.3736, 0.1236, 0.2079], ["Ge", 0.3736, 0.6236, 0.2079], ["Ge", 0.8736, 0.1236, 0.2079], ["Ge", 0.8736, 0.6236, 0.2079], ["Si", 0.1264, 0.3764, 0.2079], ["Si", 0.1264, 0.8764, 0.2079], ["Si", 0.6264, 0.3764, 0.2079], ["Si", 0.6264, 0.8764, 0.2079], ["Si", 0.2486, 0.9986, 0.1671], ["Si", 0.2486, 0.4986, 0.1671], ["Si", 0.7486, 0.9986, 0.1671], ["Si", 0.7486, 0.4986, 0.1671], ["Ge", 0.0014, 0.2514, 0.1671], ["Ge", 0.0014, 0.7514, 0.1671], ["Ge", 0.5014, 0.2514, 0.1671], ["Ge", 0.5014, 0.7514, 0.1671], ["Ge", 0.1264, 0.1236, 0.1253], ["Ge", 0.3736, 0.3764, 0.1253], ["Ge", 0.1264, 0.6236, 0.1253], ["Ge", 0.3736, 0.8764, 0.1253], ["Ge", 0.6264, 0.1236, 0.1253], ["Ge", 0.8736, 0.3764, 0.1253], ["Ge", 0.6264, 0.6236, 0.1253], ["Ge", 0.8736, 0.8764, 0.1253], ["Ge", 0.0013, 0.9986, 0.0811], ["Ge", 0.2487, 0.2504, 0.0803], ["Ge", 0.0084, 0.4992, 0.0804], ["Ge", 0.2467, 0.7513, 0.0837], ["Ge", 0.5066, 0.9961, 0.083], ["Ge", 0.7478, 0.2482, 0.0823], ["Ge", 0.497, 0.5048, 0.0829], ["Ge", 0.7498, 0.7505, 0.081], ["Ge", 0.3725, 0.11, 0.0421], ["Ge", 0.3502, 0.6104, 0.041], ["Ge", 0.8658, 0.1141, 0.0387], ["Ge", 0.8661, 0.6105, 0.0399], ["Si", 0.1418, 0.3852, 0.0346], ["Si", 0.1255, 0.8715, 0.0404], ["Si", 0.6272, 0.3821, 0.0441], ["Si", 0.6331, 0.8835, 0.0384], ["Si", 0.2668, 0.9703, 0.0001], ["Si", 0.2853, 0.4206, 0.9775], ["Si", 0.7793, 0.9711, 0.991], ["Si", 0.758, 0.4697, 0.9936], ["Ge", 0.974, 0.2707, 0.0038], ["Ge", 0.9855, 0.7543, 0.999], ["Ge", 0.4956, 0.2517, 0.0066], ["Ge", 0.4703, 0.7706, 0.0099], ["O", 0.2245, 0.8729, 0.5417], ["O", 0.3272, 0.5274, 0.7758], ["Ta", 0.994, 0.7279, 0.7777], ["Ta", 0.4915, 0.6073, 0.7808], ["O", 0.9381, 0.1368, 0.7396], ["O", 0.7643, 0.8499, 0.4596], ["O", 0.6341, 0.2383, 0.5471], ["O", 0.1189, 0.5164, 0.4394], ["Ta", 0.782, 0.766, 0.6598], ["O", 0.31, 0.2917, 0.8252], ["O", 0.8636, 0.0794, 0.6032], ["O", 0.424, 0.0401, 0.922], ["O", 0.6454, 0.053, 0.8794], ["O", 0.1082, 0.6234, 0.756], ["O", 0.8601, 0.5511, 0.5645], ["O", 0.7782, 0.0611, 0.5263], ["O", 0.366, 0.8717, 0.9863], ["O", 0.8962, 0.3147, 0.5542], ["O", 0.2783, 0.0938, 0.7799], ["O", 0.6942, 0.9013, 0.6797], ["Ta", 0.0048, 0.456, 0.5506], ["O", 0.0167, 0.7579, 0.8298], ["Ta", 0.2549, 0.5815, 0.73], ["O", 0.3602, 0.8332, 0.8932], ["Ta", 0.0716, 0.3293, 0.9142], ["O", 0.334, 0.0987, 0.5801], ["O", 0.5284, 0.0032, 0.7389], ["O", 0.8962, 0.3755, 0.4305], ["O", 0.1667, 0.6536, 0.8777], ["O", 0.286, 0.8784, 0.6221], ["O", 0.303, 0.551, 0.4962], ["O", 0.7527, 0.0174, 0.9459], ["O", 0.7395, 0.3887, 0.8873], ["O", 0.2519, 0.0825, 0.8648], ["O", 0.886, 0.3866, 0.8143], ["O", 0.1306, 0.8882, 0.8904], ["O", 0.8365, 0.9738, 0.8335], ["O", 0.8702, 0.1682, 0.8824], ["O", 0.537, 0.7159, 0.9634], ["O", 0.6476, 0.6085, 0.8985], ["O", 0.4207, 0.5125, 0.6505], ["O", 0.3627, 0.9116, 0.4331], ["O", 0.4108, 0.3279, 0.5703], ["O", 0.6733, 0.7076, 0.7084], ["Ta", 0.5347, 0.6095, 0.6736], ["Ta", 0.1799, 0.1774, 0.8201], ["O", 0.125, 0.1486, 0.4309], ["O", 0.5028, 0.4737, 0.8202], ["Ta", 0.3561, 0.3477, 0.6645], ["O", 0.0531, 0.0634, 0.8098], ["O", 0.6322, 0.4628, 0.9633], ["Ta", 0.9354, 0.2875, 0.7669], ["O", 0.1, 0.2624, 0.8649], ["O", 0.0457, 0.4137, 0.5002], ["Ta", 0.4769, 0.3127, 0.8249], ["Ta", 0.9739, 0.9725, 0.6247], ["O", 0.7652, 0.9348, 0.7592], ["Ta", 0.7957, 0.2868, 0.847], ["O", 0.6413, 0.5406, 0.7648], ["O", 0.2529, 0.2856, 0.6295], ["Ta", 0.7611, 0.0232, 0.4732], ["O", 0.3653, 0.3009, 0.9789], ["Ta", 0.2103, 0.4247, 0.4783], ["O", 0.6365, 0.6674, 0.6316], ["O", 0.8029, 0.7613, 0.6024], ["O", 0.241, 0.4535, 0.6971], ["O", 0.099, 0.6155, 0.5423], ["Ta", 0.5446, 0.1417, 0.9137], ["Ta", 0.5683, 0.3256, 0.5909], ["O", 0.4157, 0.5691, 0.893], ["Ta", 0.8109, 0.0116, 0.8879], ["O", 0.037, 0.8985, 0.5824], ["O", 0.8922, 0.6451, 0.8791], ["Ta", 0.3249, 0.8553, 0.6747], ["O", 0.6331, 0.6667, 0.5342], ["O", 0.1192, 0.037, 0.6368], ["Ta", 0.7685, 0.5472, 0.7257], ["Ta", 0.7191, 0.6254, 0.5792], ["O", 0.6458, 0.2645, 0.8275], ["Ta", 0.2649, 0.9737, 0.9054], ["O", 0.8395, 0.1783, 0.7998], ["O", 0.2004, 0.411, 0.9373], ["O", 0.8188, 0.5702, 0.9603], ["O", 0.8786, 0.8685, 0.9878], ["O", 0.3734, 0.6814, 0.5479], ["O", 0.5576, 0.7654, 0.7712], ["Ta", 0.4833, 0.6215, 0.5067], ["O", 0.3588, 0.238, 0.7073], ["O", 0.6633, 0.6259, 0.4326], ["Ta", 0.397, 0.1134, 0.7425], ["O", 0.2037, 0.7525, 0.4697], ["O", 0.294, 0.3408, 0.4389], ["Ta", 0.0206, 0.7544, 0.8936], ["O", 0.2113, 0.0185, 0.9574], ["O", 0.3892, 0.7001, 0.8196], ["O", 0.1252, 0.1309, 0.5636], ["O", 0.5899, 0.0136, 0.4598], ["O", 0.8526, 0.6528, 0.7644], ["O", 0.4807, 0.225, 0.7759], ["O", 0.9557, 0.4363, 0.9059], ["Ta", 0.2498, 0.2523, 0.5699], ["O", 0.582, 0.2001, 0.964], ["O", 0.9242, 0.8594, 0.6635], ["O", 0.383, 0.5235, 0.9672], ["O", 0.2444, 0.3, 0.5158], ["O", 0.7192, 0.2605, 0.6135], ["O", 0.8532, 0.6217, 0.6805], ["O", 0.5185, 0.4865, 0.4727], ["Ta", 0.79, 0.1945, 0.568], ["O", 0.6234, 0.4821, 0.5857], ["Ta", 0.2047, 0.9896, 0.5833], ["O", 0.849, 0.3582, 0.9863], ["O", 0.9267, 0.017, 0.4564], ["O", 0.902, 0.877, 0.9012], ["Ta", 0.7999, 0.5383, 0.9066], ["O", 0.1237, 0.3861, 0.5791], ["Ta", 0.3263, 0.687, 0.87], ["O", 0.0273, 0.2238, 0.9542], ["O", 0.3235, 0.9953, 0.7037], ["O", 0.5, 0.2911, 0.643], ["O", 0.2401, 0.7306, 0.6991], ["Ta", 0.2235, 0.7132, 0.524], ["O", 0.7494, 0.1825, 0.4526], ["O", 0.438, 0.613, 0.7241], ["Ta", 0.9098, 0.0179, 0.7826], ["O", 0.4695, 0.7319, 0.4711], ["O", 0.6438, 0.4905, 0.6891], ["O", 0.0947, 0.2869, 0.7812], ["Ta", 0.6351, 0.8734, 0.7339], ["O", 0.994, 0.8812, 0.7573], ["O", 0.4731, 0.7861, 0.6747], ["O", 0.0358, 0.7216, 0.9483], ["O", 0.8678, 0.4066, 0.7327], ["Ta", 0.5265, 0.572, 0.9384], ["O", 0.4824, 0.2609, 0.8818]]}, "structure_after_r2scan": {"lattice_angstrom": [[11.229, 0.0, 0.0], [0.0, 11.229, 0.0], [0.0, 0.0, 33.601]], "sites_fractional": [["Ge", 0.0173, 0.0338, 0.4146], ["Ge", 0.226, 0.2306, 0.4049], ["Ge", 0.9933, 0.472, 0.4092], ["Ge", 0.2703, 0.7816, 0.4235], ["Ge", 0.494, 0.9757, 0.4175], ["Ge", 0.7858, 0.2693, 0.4122], ["Ge", 0.5419, 0.522, 0.4207], ["Ge", 0.7344, 0.7511, 0.4166], ["Ge", 0.3862, 0.1203, 0.3759], ["Ge", 0.376, 0.6236, 0.3835], ["Ge", 0.8779, 0.1249, 0.3694], ["Ge", 0.8806, 0.6335, 0.3785], ["Si", 0.1231, 0.3714, 0.3653], ["Si", 0.1304, 0.8811, 0.3792], ["Si", 0.6355, 0.3802, 0.377], ["Si", 0.6206, 0.8703, 0.372], ["Si", 0.2527, 0.9993, 0.3353], ["Si", 0.2551, 0.5048, 0.3348], ["Si", 0.7459, 0.9968, 0.3334], ["Si", 0.7545, 0.5056, 0.3356], ["Ge", 0.9985, 0.2482, 0.3283], ["Ge", 0.0069, 0.7565, 0.3359], ["Ge", 0.5062, 0.256, 0.3354], ["Ge", 0.4938, 0.7438, 0.3343], ["Ge", 0.1264, 0.1236, 0.2924], ["Ge", 0.3736, 0.3764, 0.2924], ["Ge", 0.1264, 0.6236, 0.2924], ["Ge", 0.3736, 0.8764, 0.2924], ["Ge", 0.6264, 0.1236, 0.2924], ["Ge", 0.8736, 0.3764, 0.2924], ["Ge", 0.6264, 0.6236, 0.2924], ["Ge", 0.8736, 0.8764, 0.2924], ["Ge", 0.0014, 0.9986, 0.2497], ["Ge", 0.2486, 0.2514, 0.2497], ["Ge", 0.0014, 0.4986, 0.2497], ["Ge", 0.2486, 0.7514, 0.2497], ["Ge", 0.5014, 0.9986, 0.2497], ["Ge", 0.7486, 0.2514, 0.2497], ["Ge", 0.5014, 0.4986, 0.2497], ["Ge", 0.7486, 0.7514, 0.2497], ["Ge", 0.3736, 0.1236, 0.2079], ["Ge", 0.3736, 0.6236, 0.2079], ["Ge", 0.8736, 0.1236, 0.2079], ["Ge", 0.8736, 0.6236, 0.2079], ["Si", 0.1264, 0.3764, 0.2079], ["Si", 0.1264, 0.8764, 0.2079], ["Si", 0.6264, 0.3764, 0.2079], ["Si", 0.6264, 0.8764, 0.2079], ["Si", 0.2486, 0.9986, 0.1671], ["Si", 0.2486, 0.4986, 0.1671], ["Si", 0.7486, 0.9986, 0.1671], ["Si", 0.7486, 0.4986, 0.1671], ["Ge", 0.0014, 0.2514, 0.1671], ["Ge", 0.0014, 0.7514, 0.1671], ["Ge", 0.5014, 0.2514, 0.1671], ["Ge", 0.5014, 0.7514, 0.1671], ["Ge", 0.1264, 0.1236, 0.1253], ["Ge", 0.3736, 0.3764, 0.1253], ["Ge", 0.1264, 0.6236, 0.1253], ["Ge", 0.3736, 0.8764, 0.1253], ["Ge", 0.6264, 0.1236, 0.1253], ["Ge", 0.8736, 0.3764, 0.1253], ["Ge", 0.6264, 0.6236, 0.1253], ["Ge", 0.8736, 0.8764, 0.1253], ["Ge", 0.996, 0.0004, 0.0824], ["Ge", 0.2471, 0.2513, 0.0816], ["Ge", 0.0057, 0.5016, 0.0804], ["Ge", 0.2446, 0.7525, 0.084], ["Ge", 0.5045, 0.9969, 0.0842], ["Ge", 0.7432, 0.2504, 0.0821], ["Ge", 0.4947, 0.5062, 0.0834], ["Ge", 0.7475, 0.7515, 0.082], ["Ge", 0.3682, 0.1089, 0.0436], ["Ge", 0.3417, 0.6042, 0.042], ["Ge", 0.8573, 0.1102, 0.0395], ["Ge", 0.8613, 0.6136, 0.0398], ["Si", 0.1374, 0.3825, 0.0358], ["Si", 0.1181, 0.8736, 0.042], ["Si", 0.6204, 0.3832, 0.0429], ["Si", 0.6247, 0.8791, 0.0398], ["Si", 0.2634, 0.9678, 0.0033], ["Si", 0.2756, 0.417, 0.9795], ["Si", 0.7638, 0.9697, 0.9933], ["Si", 0.7625, 0.4653, 0.9956], ["Ge", 0.9733, 0.2625, 0.0075], ["Ge", 0.9755, 0.7615, 0.0013], ["Ge", 0.4851, 0.2506, 0.0076], ["Ge", 0.4612, 0.7636, 0.0141], ["O", 0.2364, 0.8564, 0.5451], ["O", 0.3414, 0.5072, 0.7807], ["Ta", 0.0019, 0.7205, 0.7812], ["Ta", 0.5025, 0.5914, 0.7864], ["O", 0.949, 0.136, 0.7434], ["O", 0.7615, 0.8455, 0.4579], ["O", 0.6553, 0.2673, 0.5426], ["O", 0.1085, 0.5057, 0.4444], ["Ta", 0.7829, 0.7563, 0.6624], ["O", 0.3323, 0.2706, 0.8324], ["O", 0.8712, 0.0713, 0.6026], ["O", 0.4349, 0.0165, 0.9285], ["O", 0.6438, 0.0019, 0.8786], ["O", 0.122, 0.6135, 0.7645], ["O", 0.8629, 0.5419, 0.5686], ["O", 0.771, 0.0506, 0.5266], ["O", 0.356, 0.8631, 0.9896], ["O", 0.8973, 0.3031, 0.5621], ["O", 0.2932, 0.0856, 0.783], ["O", 0.699, 0.8895, 0.6849], ["Ta", 0.0054, 0.4419, 0.5542], ["O", 0.0124, 0.7552, 0.8334], ["Ta", 0.2645, 0.5674, 0.7362], ["O", 0.3593, 0.8166, 0.897], ["Ta", 0.0654, 0.3177, 0.9163], ["O", 0.3362, 0.0835, 0.5845], ["O", 0.5395, 0.9886, 0.7444], ["O", 0.8912, 0.3717, 0.4324], ["O", 0.1654, 0.6467, 0.8805], ["O", 0.2838, 0.8641, 0.627], ["O", 0.3027, 0.541, 0.4959], ["O", 0.7225, 0.0163, 0.9481], ["O", 0.7152, 0.4009, 0.8817], ["O", 0.2662, 0.0619, 0.8672], ["O", 0.9027, 0.3895, 0.8167], ["O", 0.1308, 0.8813, 0.8971], ["O", 0.8543, 0.9684, 0.8338], ["O", 0.8508, 0.1583, 0.8885], ["O", 0.5306, 0.7086, 0.9678], ["O", 0.6489, 0.626, 0.9032], ["O", 0.418, 0.5114, 0.6567], ["O", 0.3613, 0.9067, 0.4349], ["O", 0.4158, 0.3056, 0.5711], ["O", 0.6768, 0.6962, 0.7123], ["Ta", 0.5396, 0.6019, 0.6782], ["Ta", 0.1993, 0.1663, 0.8247], ["O", 0.1204, 0.1441, 0.4321], ["O", 0.5168, 0.4556, 0.8252], ["Ta", 0.3612, 0.3408, 0.6681], ["O", 0.0757, 0.0473, 0.8109], ["O", 0.643, 0.4636, 0.9609], ["Ta", 0.9542, 0.2879, 0.7723], ["O", 0.1112, 0.2374, 0.8709], ["O", 0.0411, 0.3935, 0.5044], ["Ta", 0.504, 0.2911, 0.8302], ["Ta", 0.9737, 0.9578, 0.6236], ["O", 0.7807, 0.926, 0.7629], ["Ta", 0.8149, 0.2931, 0.853], ["O", 0.6527, 0.5261, 0.769], ["O", 0.2608, 0.277, 0.6324], ["Ta", 0.7575, 0.0163, 0.4718], ["O", 0.3506, 0.2937, 0.9805], ["Ta", 0.205, 0.4152, 0.4805], ["O", 0.64, 0.6578, 0.6356], ["O", 0.7991, 0.7559, 0.6044], ["O", 0.2447, 0.4391, 0.7039], ["O", 0.1033, 0.5996, 0.5439], ["Ta", 0.5674, 0.1022, 0.9207], ["Ta", 0.5713, 0.3142, 0.5901], ["O", 0.4191, 0.5605, 0.8942], ["Ta", 0.8076, 0.9945, 0.8855], ["O", 0.0411, 0.8832, 0.582], ["O", 0.9004, 0.6264, 0.8831], ["Ta", 0.3277, 0.8421, 0.6794], ["O", 0.634, 0.6504, 0.5367], ["O", 0.1172, 0.0223, 0.6377], ["Ta", 0.776, 0.5367, 0.7289], ["Ta", 0.7206, 0.6151, 0.5818], ["O", 0.6747, 0.2529, 0.8273], ["Ta", 0.2717, 0.9612, 0.9101], ["O", 0.8772, 0.1775, 0.8082], ["O", 0.1834, 0.4143, 0.94], ["O", 0.8388, 0.5487, 0.9603], ["O", 0.8674, 0.8722, 0.9862], ["O", 0.3739, 0.6591, 0.5499], ["O", 0.5748, 0.75, 0.7775], ["Ta", 0.4845, 0.6095, 0.5073], ["O", 0.3763, 0.2271, 0.7101], ["O", 0.6551, 0.6256, 0.4347], ["Ta", 0.4109, 0.1021, 0.7454], ["O", 0.2041, 0.7452, 0.4711], ["O", 0.2859, 0.3293, 0.4422], ["Ta", 0.0204, 0.7464, 0.897], ["O", 0.2147, 0.0195, 0.9601], ["O", 0.3928, 0.6896, 0.8213], ["O", 0.1302, 0.1162, 0.5654], ["O", 0.5883, 0.0097, 0.458], ["O", 0.8611, 0.647, 0.7659], ["O", 0.4958, 0.2088, 0.7807], ["O", 0.9285, 0.3927, 0.8992], ["Ta", 0.2481, 0.239, 0.5724], ["O", 0.5741, 0.1936, 0.9671], ["O", 0.9255, 0.8485, 0.6643], ["O", 0.383, 0.5108, 0.9674], ["O", 0.244, 0.2923, 0.5198], ["O", 0.6858, 0.1998, 0.6107], ["O", 0.8556, 0.6133, 0.683], ["O", 0.5143, 0.4793, 0.4715], ["Ta", 0.7874, 0.1783, 0.5657], ["O", 0.6302, 0.4708, 0.5928], ["Ta", 0.2108, 0.9724, 0.5859], ["O", 0.8464, 0.347, 0.9907], ["O", 0.9235, 0.0109, 0.4562], ["O", 0.8936, 0.8619, 0.9037], ["Ta", 0.7876, 0.534, 0.9081], ["O", 0.1257, 0.3732, 0.5828], ["Ta", 0.3261, 0.6751, 0.8713], ["O", 0.0249, 0.2168, 0.9567], ["O", 0.3331, 0.9817, 0.7083], ["O", 0.5047, 0.2999, 0.6451], ["O", 0.2482, 0.7182, 0.7059], ["Ta", 0.2269, 0.6977, 0.5245], ["O", 0.7489, 0.1765, 0.4529], ["O", 0.4472, 0.6035, 0.7303], ["Ta", 0.9317, 0.0147, 0.7837], ["O", 0.4636, 0.7276, 0.4754], ["O", 0.6476, 0.4811, 0.6934], ["O", 0.1138, 0.2795, 0.7873], ["Ta", 0.6482, 0.8608, 0.7401], ["O", 0.0092, 0.8724, 0.7595], ["O", 0.4767, 0.7756, 0.6791], ["O", 0.0316, 0.7185, 0.9519], ["O", 0.8784, 0.401, 0.7363], ["Ta", 0.5245, 0.5688, 0.9409], ["O", 0.5178, 0.2188, 0.8835]]}, "definitions": "The barrier for holes is the channel's valence edge less the insulator's, and that for electrons is the insulator's conduction edge less the channel's. By our own rule, the glass's valence edge passes over one filled level for every 20 anions, which in oxides usually puts it 0.2 to 0.7 eV under the highest, and with nitrogen can put it further. Its conduction edge passes over up to as many empty levels that are spread over fewer than ten atoms.", "run_times": ["r²SCAN and HSE06 on the channel's crystal in our DFT code (8 atoms): 227 s on 16 vCPUs (AMD EPYC).", "melt, quench and vibrations of the glass with PET-MAD, 6 runs (98 atoms): 900 to 1,981 s each on 4 vCPUs (AMD EPYC, Intel Xeon).", "r²SCAN relaxation of the glass in our DFT code, 6 runs (98 atoms): 135 to 507 s each on 16 vCPUs (AMD EPYC, Intel Xeon).", "levels of the glass in our DFT code, once with HSE06 and twice with dielectric-dependent PBE0, 6 runs (98 atoms): 205 to 414 s each on 16 vCPUs (AMD EPYC).", "melt and quench of the insulator on the channel with PET-MAD, 10 runs (223 atoms): 582 to 1,497 s each on 16 vCPUs (AMD EPYC, Intel Xeon).", "r²SCAN relaxation of the stack in our DFT code, 10 runs (223 atoms): 195 to 1,107 s each on 16 vCPUs (AMD EPYC, Intel Xeon)."]}